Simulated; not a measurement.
{"formula": "Y2CuAu3Ge4", "space_group": "P-4m2", "property": "orbital make-up of the electronic states", "method": {"name": "r²SCAN, with Löwdin's projections of the states", "program": "our DFT code", "known_error": "In our tests on 61 crystals, our DFT code and VASP agreed within 0.05 eV on a centre and 1 point on a share nine times in ten, but another choice of orbitals often changes a share by 10 to 60% of itself, and typically moves a centre by 0.1 eV, or by 0.3 for an early metal's d and 0.7 for a metal's p."}, "notes": ["Our DFT code projects the states on free atoms' orbitals, made orthogonal by Löwdin's method, and our own script averages over energy, so counts and shares are approximate.", "A shell's centre is the mean energy of the middle 80% of its filled states, over all its element's atoms, and its marks are the means around their 10% and 90% points. Its count includes its share of the bonds, so a formally empty shell has one too.", "Energies are from the Fermi level, and states are counted down to −12 eV, or −17 for Y 4d, Ge 4s and Ge 4p. A shell may have gaps between its marks, so its centre is a mean and needn't be a level. Weight in a distant band can pull a mark far out, and the centre too.", "Densities of states are of both spins, and are converged to about 5%, except beside narrow peaks and in dips. Those at the Fermi level are averaged over about 0.1 eV, so beside a steep edge they take in its tail.", "The rest of the states lies in shells that aren't named, such as most elements' outer s, or in no orbital, as between the atoms. Most metals' empty p shells aren't projected on, so their neighbours' counts and shares take in part of that weight.", "The d shell of Y is wide enough to take in part of the neighbours' states, so its weight in the filled states and at the Fermi level can be too high.", "These states are calculated without spin–orbit coupling, which would split Au 5d."], "values": {"filled_shells": {"Y 4d": {"electrons_per_atom": 2.1, "centre_eV": -2.82, "lower_mark_eV": -8.0, "upper_mark_eV": -0.5}, "Cu 3d": {"electrons_per_atom": 9.7, "centre_eV": -3.23, "lower_mark_eV": -4.1, "upper_mark_eV": -2.1}, "Au 5d": {"electrons_per_atom": 9.5, "centre_eV": -5.7, "lower_mark_eV": -6.9, "upper_mark_eV": -3.8}, "Ge 4s": {"electrons_per_atom": 1.5, "centre_eV": -8.96, "lower_mark_eV": -11.5, "upper_mark_eV": -2.6}, "Ge 4p": {"electrons_per_atom": 3.1, "centre_eV": -3.77, "lower_mark_eV": -7.4, "upper_mark_eV": -0.8}}, "states_at_the_fermi_level_per_eV_per_atom": 0.31, "mean_states_per_eV_per_atom_in_ranges_from_the_fermi_level": {"−1.5 to 0 eV": 0.4, "−0.3 to 0 eV": 0.33, "0 to 0.3 eV": 0.24, "0 to 1.5 eV": 0.34}, "shares_at_the_fermi_level_percent": {"Ge 4p": 39, "Y 4d": 30, "Au 5d": 10, "Ge 4s": 9, "Cu 3d": 3, "the rest": 9}, "states_at_the_fermi_level_per_eV_per_atom_of_its_element": {"Y 4d": 0.47, "Cu 3d": 0.1, "Au 5d": 0.11, "Ge 4s": 0.071, "Ge 4p": 0.3}}, "structure": {"cell": {"a": 4.144, "c": 11.203}, "sites": [["Y", "2g", 0, 0.5, 0.2253], ["Cu", "1a", 0, 0, 0], ["Au", "1b", 0.5, 0.5, 0], ["Au", "2g", 0, 0.5, 0.648], ["Ge", "1c", 0.5, 0.5, 0.5], ["Ge", "1d", 0, 0, 0.5], ["Ge", "2g", 0, 0.5, 0.8687]], "relaxed_in": "r²SCAN", "starting_structure": "a calculated one from the Alexandria database"}, "ground_state": {"method": "r²SCAN", "program": "our DFT code", "energy_above_hull_meV_per_atom": 71, "magnetic_order": "none"}, "notes_on_the_results": {"notes": ["Within 1.5 eV of the Fermi level the density of states, per eV and atom and averaged over about 0.1 eV, is highest (0.73) at +1.40 eV. Within 1.5 eV of the Fermi level it is lowest (0.10) at +0.80 eV."]}, "run_times": {"this_property": ["Our DFT code, r²SCAN single point with density of states (10 atoms, 324 k-points, 1,536-point k-mesh for the density of states): 31 s on 16 vCPUs (AMD EPYC)."]}}